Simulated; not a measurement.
{"formula": "MgIr2O6", "space_group": "P4_2/mnm", "property": "magnetic moments under pressure", "method": {"name": "r²SCAN, from cells of slightly less and more volume with the shape and atoms relaxed, at 0 K", "program": "The DFT code (and the DFT code for the ground state's spin–orbit coupling)", "known_error": "In our tests of r²SCAN on three strongly magnetic metals, the net moment's fall with pressure was within 12% of the measured one in two of them, but three times too small in YFe₂, and in 29 crystals whose d ln m/d ln V was 1 or more, another meta-GGA found no magnetic order in half, and typically differed by a factor of two in the rest."}, "notes": ["The values leave out spin–orbit coupling.", "The remaining notes are on the crystal's structure and ground state.", "Without a U, r²SCAN can turn an insulating oxide or halide with moments into a metal.", "The magnetic orders were compared without spin–orbit coupling, which is strong on Ir, and can change which is lowest.", "r²SCAN can give a metal moments that are too large, or that the real one lacks, and can choose the wrong order."], "caution": "The crystal's structure or ground state is in some doubt; see the notes after the results.", "values": {"log_moment_slope_with_log_volume": null, "hydrostatic_bulk_modulus_GPa": 224}, "structure": {"cell": {"a": 4.519, "c": 9.289}, "sites": [["Mg", "2a", 0, 0, 0], ["Ir", "4e", 0, 0, 0.3318], ["O", "4f", 0.3137, 0.3137, 0], ["O", "8j", 0.3008, 0.3008, 0.3306]], "relaxed_in": "r²SCAN", "starting_structure": "a guess, made by putting other elements into another crystal's structure, and relaxing or resizing it with learned potentials"}, "ground_state": {"method": "r²SCAN", "program": "The DFT code, and the DFT code for spin–orbit coupling, in r²SCAN's locally collinear form", "energy_above_hull_meV_per_atom": 0, "magnetic_order": "antiferromagnetic"}, "notes_on_the_results": {"notes": ["With 2% less and more volume (steps of 0.02 in ln V), and the shape and atoms relaxed, in the same magnetic order, the pressure changes by +4.69 and −4.28 GPa, which is a bulk modulus of 224 GPa. Each 1% of volume changes a by 0.40% and c by 0.21%.", "The remaining notes are on the crystal's structure and ground state.", "By the formula's charges, its Ir has four 5d electrons, and in an octahedron spin–orbit coupling usually leaves such an ion with no moment (J = 0). So the real crystal may well have no moments on Ir, and no order of them. In our tests K₂OsBr₆ and Ba₂YIrO₆ kept their moments even with the coupling, though both are really non-magnetic (Warzanowski et al., doi:10.1103/PhysRevB.108.125120, 2023; and Hammerath et al., arXiv:1707.06027, 2017).", "Spin–orbit coupling takes the ground state's largest spin moment from 0.40 to 0.20 μB.", "The run with the coupling was started afresh, and also from larger moments. The starts ended within 0.1 meV per atom of each other, and the first is given.", "With spin–orbit coupling, Ir's spin density can point many ways within each atom, and r²SCAN has no unique form for that. The run with it takes the locally collinear form, which follows the spin's direction at each point. The gap and Ir's spin can depend strongly on that choice, and on the code. The projected form, which is the DFT code's default and takes only the spin along one axis, tends to give narrower gaps, and the multicollinear form wider ones. None is known to be the most accurate."]}, "run_times": {"this_property": ["r²SCAN relaxation in a fixed cell, 5 runs (18 atoms, 486 k-points, spin-polarised): from 37 s (2 steps) to 63 s (4 steps) on 16 vCPUs (AMD EPYC), summing to 4.3 min."]}}